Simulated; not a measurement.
{"material": "amorphous Hf₀.₈B₀.₂O₁.₉ on Si", "family": "amorphous insulators on silicon, germanium and other cubic channels", "design": {"channel": "Si", "host": "Hf", "guest": "B", "share": 0.2, "nitrogen": 0}, "what": "one periodic stack of amorphous Hf₀.₈B₀.₂O₁.₉ and Si(001), with two interfaces", "formula": "Hf32B8O92Si88", "method": "A stack is periodic, with two abrupt interfaces on Si(001), and has no native oxide, interlayer, hydrogen or fixed charge. The insulator has just enough extra anions to take the electrons of the faces' cut bonds. The insulator was melted and quenched between the faces by the learned potential PET-MAD, with every mass set to 25 u, under restraints that keep the channel whole, its back bonds free of anions, the anions apart and the film unpolarised. Then r²SCAN relaxed it for up to about eight steps at one k-point, with the channel's inner planes held, and lined up the two sides by the potentials at their atoms. The insulator's edges are medians over 6 cells of the glass alone, which PET-MAD quenched and r²SCAN relaxed. They are from PBE0 with 1/ε∞ of exact exchange, in one snapshot of PET-MAD's zero-point and 300 K vibrations. The channel's edges are HSE06's at r²SCAN's lattice, with the valence edge raised as spin–orbit coupling raises r²SCAN's. The code is our DFT code, but for the channel's lattice and spin–orbit shift and the glass's ε∞, which are VASP's.", "check_against_measurements": {"summary": "This method failed its check, against internal photoemission from one group on 12 channels and photoemission from seven groups on silicon. Between channels, a change in the insulator's conduction edge over the channel's valence edge was 0.68 eV off (root mean square), where 0.5 was allowed and predicting no change gives 0.70. A change of insulator was 0.69 eV off for electrons, against 0.64, and 0.87 for holes, against 0.92. Without silica, both were about twice as far off as predicting no change. Against internal photoemission, the conduction edges of insulators other than silica lay 0.5 eV too low on silicon, on average, and 0.5 eV too high on germanium. Barriers for holes were 0.7 eV too high on average, and Al₂O₃'s and HfO₂'s on silicon 0.9 to 2.3 eV too high. Nine of the alloy channels weren't compared, SiGe among them. The channel's gap, which the barrier for electrons subtracts, is unchecked, as are the density, the permittivity and the bonds.", "properties": {}}, "caveats": ["The potential feels no long-range field, and it sets where the ions near the interface end up, and so the interface's dipole. Melting eight pairs again in r²SCAN moved their mean barriers by up to 0.7 eV, and the standard errors leave that out.", "A stack has a gap if r²SCAN gives it over 0.3 eV at its one k-point. The others are averaged in, and the mean is unsound if they are the majority.", "By our own rule, a cell is partly crystallised if its cations' strongest Bragg peak is over half a perfect crystal's. Glassy ones have 0.15 to 0.4 of it, and some lie between.", "The hybrid's gaps of these glasses can miss those of real films by about 2 eV either way. Silica's is 9.9 eV against a measured 8.9 (Afanas'ev and Stesmans, 2000)."], "against_photoemission": "This very pair wasn't compared. In the check's HfO₂ on Si, the insulator's conduction edge over the channel's valence edge is 0.65 eV below the median of 3 series of measurements (whose values span 0.1 eV), and the barrier for holes is 1.12 eV above the median of 6 series of measurements (whose values span 0.6 eV). In the check's Hf₀.₉Si₀.₁O₂ on Si, the insulator's conduction edge over the channel's valence edge is 0.25 eV below one group's measured value, and the barrier for holes is 0.63 eV above one group's measured value. This design may miss by another amount.", "this_stack": {"electron_barrier_ev": 0.991, "hole_barrier_ev": 4.212, "r2scan_gap_at_one_k_point_ev": 1.199}, "mean_of_all_stacks": {"electron_barrier_ev": 1.719, "hole_barrier_ev": 3.484, "percent_with_a_gap": 80.0}, "partly_crystallised": false, "strongest_bragg_peak_of_the_cations": 0.256, "mean_atom_of_the_channel_faces": {"bonds_to_insulator_anions": 2.0, "bonds_to_insulator_cations": 0.0, "bonds_along_the_face": 0.0, "share_with_under_four_bonds": 0.0}, "largest_force_left_ev_angstrom": 0.115, "quench_ps": 14.1, "structure_from_learned_potential": {"lattice_angstrom": [[10.88, 0.0, 0.0], [0.0, 10.88, 0.0], [0.0, 0.0, 30.686]], "sites_fractional": [["Si", 0.0165, 0.015, 0.4441], ["Si", 0.2173, 0.2303, 0.4491], ["Si", 0.012, 0.5259, 0.4472], ["Si", 0.2267, 0.7254, 0.4439], ["Si", 0.5244, 0.035, 0.4448], ["Si", 0.7353, 0.2323, 0.4333], ["Si", 0.5192, 0.5051, 0.4436], ["Si", 0.7162, 0.7241, 0.4487], ["Si", 0.1159, 0.3744, 0.4032], ["Si", 0.3706, 0.133, 0.4025], ["Si", 0.1259, 0.8739, 0.4], ["Si", 0.3732, 0.6179, 0.4012], ["Si", 0.6244, 0.3774, 0.3944], ["Si", 0.879, 0.1163, 0.3959], ["Si", 0.6216, 0.876, 0.4028], ["Si", 0.869, 0.6303, 0.4023], ["Si", 0.999, 0.2518, 0.3547], ["Si", 0.253, 0.0004, 0.3563], ["Si", 0.997, 0.7512, 0.356], ["Si", 0.2466, 0.4949, 0.3565], ["Si", 0.4951, 0.2497, 0.3543], ["Si", 0.7475, 0.993, 0.3547], ["Si", 0.4962, 0.7502, 0.3568], ["Si", 0.7546, 0.5034, 0.3542], ["Si", 0.125, 0.125, 0.3102], ["Si", 0.375, 0.375, 0.3102], ["Si", 0.125, 0.625, 0.3102], ["Si", 0.375, 0.875, 0.3102], ["Si", 0.625, 0.125, 0.3102], ["Si", 0.875, 0.375, 0.3102], ["Si", 0.625, 0.625, 0.3102], ["Si", 0.875, 0.875, 0.3102], ["Si", 0.0, 0.0, 0.2659], ["Si", 0.25, 0.25, 0.2659], ["Si", 0.0, 0.5, 0.2659], ["Si", 0.25, 0.75, 0.2659], ["Si", 0.5, 0.0, 0.2659], ["Si", 0.75, 0.25, 0.2659], ["Si", 0.5, 0.5, 0.2659], ["Si", 0.75, 0.75, 0.2659], ["Si", 0.125, 0.375, 0.2216], ["Si", 0.375, 0.125, 0.2216], ["Si", 0.125, 0.875, 0.2216], ["Si", 0.375, 0.625, 0.2216], ["Si", 0.625, 0.375, 0.2216], ["Si", 0.875, 0.125, 0.2216], ["Si", 0.625, 0.875, 0.2216], ["Si", 0.875, 0.625, 0.2216], ["Si", 0.0, 0.25, 0.1773], ["Si", 0.25, 0.0, 0.1773], ["Si", 0.0, 0.75, 0.1773], ["Si", 0.25, 0.5, 0.1773], ["Si", 0.5, 0.25, 0.1773], ["Si", 0.75, 0.0, 0.1773], ["Si", 0.5, 0.75, 0.1773], ["Si", 0.75, 0.5, 0.1773], ["Si", 0.125, 0.125, 0.133], ["Si", 0.375, 0.375, 0.133], ["Si", 0.125, 0.625, 0.133], ["Si", 0.375, 0.875, 0.133], ["Si", 0.625, 0.125, 0.133], ["Si", 0.875, 0.375, 0.133], ["Si", 0.625, 0.625, 0.133], ["Si", 0.875, 0.875, 0.133], ["Si", 0.0001, 0.9988, 0.0886], ["Si", 0.2542, 0.2499, 0.0863], ["Si", 0.0017, 0.4971, 0.0879], ["Si", 0.2517, 0.7514, 0.0885], ["Si", 0.4957, 0.0024, 0.0865], ["Si", 0.7535, 0.2507, 0.0887], ["Si", 0.5024, 0.4949, 0.0883], ["Si", 0.7489, 0.7544, 0.0888], ["Si", 0.1261, 0.3709, 0.0416], ["Si", 0.3805, 0.1319, 0.0379], ["Si", 0.1277, 0.8781, 0.0441], ["Si", 0.3783, 0.6234, 0.0456], ["Si", 0.6328, 0.3744, 0.0432], ["Si", 0.8805, 0.1285, 0.0445], ["Si", 0.6215, 0.8758, 0.0432], ["Si", 0.8825, 0.6346, 0.0466], ["Si", 0.0246, 0.2235, 0.9961], ["Si", 0.2311, 0.0172, 0.9985], ["Si", 0.0245, 0.7344, 0.9993], ["Si", 0.2318, 0.524, 0.0022], ["Si", 0.5381, 0.2357, 0.9933], ["Si", 0.735, 0.0217, 0.0035], ["Si", 0.5234, 0.7204, 0.0004], ["Si", 0.743, 0.5267, 0.0048], ["O", 0.8813, 0.5272, 0.7266], ["O", 0.1637, 0.8921, 0.6714], ["O", 0.1077, 0.2718, 0.755], ["O", 0.2851, 0.4903, 0.9524], ["Hf", 0.4328, 0.6867, 0.893], ["O", 0.801, 0.2874, 0.4769], ["O", 0.3612, 0.8218, 0.7881], ["O", 0.9529, 0.3268, 0.6829], ["O", 0.3637, 0.7555, 0.69], ["O", 0.1623, 0.7646, 0.7333], ["O", 0.2738, 0.5847, 0.8818], ["Hf", 0.8092, 0.3241, 0.8193], ["Hf", 0.7751, 0.3773, 0.7073], ["O", 0.3618, 0.5523, 0.739], ["Hf", 0.3733, 0.8839, 0.5296], ["O", 0.4691, 0.9905, 0.491], ["B", 0.3427, 0.4927, 0.6034], ["Hf", 0.7249, 0.2144, 0.5287], ["O", 0.9794, 0.8829, 0.7809], ["Hf", 0.8483, 0.8558, 0.914], ["O", 0.978, 0.956, 0.5732], ["Hf", 0.558, 0.8513, 0.7874], ["O", 0.3919, 0.0373, 0.6673], ["O", 0.4952, 0.9536, 0.726], ["Hf", 0.5534, 0.3449, 0.8841], ["O", 0.9506, 0.8504, 0.8559], ["O", 0.1089, 0.7253, 0.8207], ["O", 0.1222, 0.6243, 0.4584], ["O", 0.0272, 0.5462, 0.6004], ["O", 0.3303, 0.8471, 0.8855], ["O", 0.253, 0.2798, 0.6883], ["O", 0.7548, 0.2655, 0.7582], ["O", 0.9435, 0.9509, 0.4834], ["O", 0.2871, 0.3772, 0.6018], ["O", 0.1323, 0.7419, 0.603], ["O", 0.2381, 0.1755, 0.8278], ["O", 0.3367, 0.0556, 0.8944], ["Hf", 0.9096, 0.4155, 0.9141], ["Hf", 0.8479, 0.8918, 0.5357], ["O", 0.6245, 0.253, 0.8281], ["O", 0.3338, 0.5731, 0.6388], ["Hf", 0.327, 0.2023, 0.6263], ["O", 0.8966, 0.589, 0.8721], ["O", 0.9523, 0.6992, 0.5558], ["B", 0.5075, 0.0034, 0.6839], ["O", 0.6316, 0.6198, 0.9922], ["O", 0.1276, 0.6266, 0.9906], ["O", 0.0309, 0.0577, 0.7258], ["O", 0.2643, 0.2915, 0.4939], ["Hf", 0.2534, 0.6729, 0.7761], ["Hf", 0.3066, 0.9204, 0.7166], ["O", 0.1296, 0.9517, 0.831], ["O", 0.4845, 0.7809, 0.5623], ["O", 0.5705, 0.7129, 0.7441], ["O", 0.6005, 0.7441, 0.6564], ["O", 0.7205, 0.7337, 0.9084], ["Hf", 0.5844, 0.1525, 0.775], ["Hf", 0.8328, 0.9668, 0.8181], ["B", 0.3311, 0.2635, 0.8228], ["Hf", 0.3942, 0.3444, 0.5364], ["B", 0.2219, 0.5173, 0.9152], ["Hf", 0.4946, 0.615, 0.689], ["O", 0.8052, 0.9605, 0.9636], ["O", 0.7384, 0.7615, 0.8047], ["O", 0.6939, 0.269, 0.6613], ["B", 0.3185, 0.9486, 0.915], ["O", 0.006, 0.7012, 0.6735], ["O", 0.4816, 0.0279, 0.8096], ["O", 0.6905, 0.9982, 0.7762], ["O", 0.7576, 0.7708, 0.4961], ["O", 0.6158, 0.6143, 0.4579], ["B", 0.0471, 0.8473, 0.8233], ["O", 0.1767, 0.5058, 0.7935], ["O", 0.8091, 0.7879, 0.7143], ["O", 0.2818, 0.7837, 0.4884], ["O", 0.9713, 0.2808, 0.9509], ["O", 0.5212, 0.2946, 0.9446], ["B", 0.5723, 0.2449, 0.6741], ["Hf", 0.9907, 0.8627, 0.7117], ["Hf", 0.0814, 0.2033, 0.6904], ["O", 0.9131, 0.1374, 0.8138], ["O", 0.5628, 0.5314, 0.6326], ["O", 0.9522, 0.4906, 0.4946], ["Hf", 0.7418, 0.8751, 0.6566], ["O", 0.4077, 0.5171, 0.5665], ["Hf", 0.3125, 0.9892, 0.8332], ["O", 0.4761, 0.4235, 0.484], ["O", 0.2609, 0.9547, 0.5716], ["O", 0.3909, 0.312, 0.8578], ["O", 0.6311, 0.1407, 0.4601], ["Hf", 0.0639, 0.5498, 0.8458], ["O", 0.6346, 0.1226, 0.9861], ["O", 0.979, 0.7774, 0.9521], ["O", 0.4663, 0.7396, 0.9518], ["O", 0.1476, 0.127, 0.6336], ["O", 0.6404, 0.5054, 0.7168], ["O", 0.2499, 0.0283, 0.7633], ["O", 0.2822, 0.9349, 0.9572], ["O", 0.5367, 0.7441, 0.8435], ["Hf", 0.9762, 0.5205, 0.6681], ["O", 0.9102, 0.9459, 0.6612], ["Hf", 0.2008, 0.6867, 0.6661], ["O", 0.5427, 0.2088, 0.7147], ["Hf", 0.7442, 0.6395, 0.7509], ["O", 0.5575, 0.5312, 0.8818], ["O", 0.9728, 0.3841, 0.8425], ["Hf", 0.7111, 0.633, 0.8563], ["O", 0.6161, 0.0074, 0.6628], ["O", 0.7469, 0.043, 0.542], ["O", 0.4941, 0.2814, 0.6424], ["O", 0.3667, 0.2958, 0.781], ["O", 0.7449, 0.8135, 0.5944], ["B", 0.0402, 0.6716, 0.5855], ["Hf", 0.6623, 0.3955, 0.6078], ["O", 0.8072, 0.4759, 0.6432], ["Hf", 0.8873, 0.5088, 0.5529], ["O", 0.8205, 0.3331, 0.5681], ["Hf", 0.0892, 0.11, 0.7878], ["O", 0.7112, 0.55, 0.5639], ["O", 0.5831, 0.3053, 0.5553], ["O", 0.7506, 0.5059, 0.8039], ["O", 0.1485, 0.5165, 0.6945], ["O", 0.3785, 0.1802, 0.5672], ["O", 0.1009, 0.4847, 0.9076], ["O", 0.1271, 0.1182, 0.9828], ["Hf", 0.1182, 0.9512, 0.6086], ["O", 0.758, 0.9778, 0.8736], ["Hf", 0.2519, 0.3939, 0.741], ["O", 0.7558, 0.3557, 0.8834], ["Hf", 0.6068, 0.6849, 0.5922], ["O", 0.8128, 0.4871, 0.9602], ["O", 0.1189, 0.1183, 0.4602]]}, "structure_after_r2scan": {"lattice_angstrom": [[10.88, 0.0, 0.0], [0.0, 10.88, 0.0], [0.0, 0.0, 30.686]], "sites_fractional": [["Si", 0.0168, 0.0154, 0.4425], ["Si", 0.2164, 0.2298, 0.4476], ["Si", 0.0142, 0.5275, 0.4454], ["Si", 0.2276, 0.7264, 0.4434], ["Si", 0.5237, 0.0356, 0.445], ["Si", 0.7358, 0.2335, 0.4332], ["Si", 0.5199, 0.5043, 0.4429], ["Si", 0.7161, 0.7232, 0.4478], ["Si", 0.1163, 0.3748, 0.4026], ["Si", 0.3711, 0.133, 0.4025], ["Si", 0.1269, 0.874, 0.3997], ["Si", 0.3735, 0.618, 0.4016], ["Si", 0.6248, 0.3773, 0.3943], ["Si", 0.8777, 0.117, 0.3958], ["Si", 0.6211, 0.8765, 0.4034], ["Si", 0.8691, 0.6308, 0.4019], ["Si", 0.9988, 0.2518, 0.3544], ["Si", 0.2533, 0.0004, 0.3559], ["Si", 0.9977, 0.7514, 0.3555], ["Si", 0.2474, 0.4958, 0.3562], ["Si", 0.4955, 0.2493, 0.354], ["Si", 0.7469, 0.9929, 0.3546], ["Si", 0.4963, 0.7499, 0.3567], ["Si", 0.7548, 0.5033, 0.3539], ["Si", 0.125, 0.125, 0.3102], ["Si", 0.375, 0.375, 0.3102], ["Si", 0.125, 0.625, 0.3102], ["Si", 0.375, 0.875, 0.3102], ["Si", 0.625, 0.125, 0.3102], ["Si", 0.875, 0.375, 0.3102], ["Si", 0.625, 0.625, 0.3102], ["Si", 0.875, 0.875, 0.3102], ["Si", 0.0, 0.0, 0.2659], ["Si", 0.25, 0.25, 0.2659], ["Si", 0.0, 0.5, 0.2659], ["Si", 0.25, 0.75, 0.2659], ["Si", 0.5, 0.0, 0.2659], ["Si", 0.75, 0.25, 0.2659], ["Si", 0.5, 0.5, 0.2659], ["Si", 0.75, 0.75, 0.2659], ["Si", 0.125, 0.375, 0.2216], ["Si", 0.375, 0.125, 0.2216], ["Si", 0.125, 0.875, 0.2216], ["Si", 0.375, 0.625, 0.2216], ["Si", 0.625, 0.375, 0.2216], ["Si", 0.875, 0.125, 0.2216], ["Si", 0.625, 0.875, 0.2216], ["Si", 0.875, 0.625, 0.2216], ["Si", 0.0, 0.25, 0.1773], ["Si", 0.25, 0.0, 0.1773], ["Si", 0.0, 0.75, 0.1773], ["Si", 0.25, 0.5, 0.1773], ["Si", 0.5, 0.25, 0.1773], ["Si", 0.75, 0.0, 0.1773], ["Si", 0.5, 0.75, 0.1773], ["Si", 0.75, 0.5, 0.1773], ["Si", 0.125, 0.125, 0.133], ["Si", 0.375, 0.375, 0.133], ["Si", 0.125, 0.625, 0.133], ["Si", 0.375, 0.875, 0.133], ["Si", 0.625, 0.125, 0.133], ["Si", 0.875, 0.375, 0.133], ["Si", 0.625, 0.625, 0.133], ["Si", 0.875, 0.875, 0.133], ["Si", 0.0004, 0.9985, 0.0887], ["Si", 0.2542, 0.2494, 0.0864], ["Si", 0.0019, 0.4967, 0.088], ["Si", 0.2514, 0.7511, 0.0886], ["Si", 0.4965, 0.0015, 0.0866], ["Si", 0.7539, 0.2501, 0.0887], ["Si", 0.5025, 0.495, 0.0884], ["Si", 0.749, 0.7537, 0.0889], ["Si", 0.1259, 0.3702, 0.0411], ["Si", 0.3806, 0.131, 0.038], ["Si", 0.127, 0.877, 0.044], ["Si", 0.3779, 0.6232, 0.0454], ["Si", 0.6325, 0.3738, 0.0431], ["Si", 0.88, 0.1266, 0.0444], ["Si", 0.6219, 0.8747, 0.0428], ["Si", 0.8818, 0.6332, 0.0466], ["Si", 0.0251, 0.2206, 0.9968], ["Si", 0.2314, 0.0165, 0.9991], ["Si", 0.0229, 0.7334, 0.9999], ["Si", 0.2308, 0.525, 0.0023], ["Si", 0.5378, 0.2343, 0.9944], ["Si", 0.7343, 0.021, 0.0034], ["Si", 0.524, 0.7185, 0.0007], ["Si", 0.7424, 0.5256, 0.005], ["O", 0.8775, 0.5225, 0.7263], ["O", 0.1643, 0.8865, 0.6726], ["O", 0.104, 0.2666, 0.7549], ["O", 0.2857, 0.4956, 0.9517], ["Hf", 0.431, 0.6836, 0.8937], ["O", 0.8004, 0.2889, 0.4772], ["O", 0.3618, 0.8198, 0.7871], ["O", 0.9485, 0.3218, 0.6825], ["O", 0.3646, 0.7517, 0.6882], ["O", 0.1646, 0.7562, 0.7341], ["O", 0.2706, 0.5826, 0.8803], ["Hf", 0.8076, 0.3194, 0.8198], ["Hf", 0.7718, 0.372, 0.7072], ["O", 0.3565, 0.5508, 0.7381], ["Hf", 0.3734, 0.8842, 0.5298], ["O", 0.4688, 0.9917, 0.4918], ["B", 0.3368, 0.486, 0.6029], ["Hf", 0.7227, 0.2118, 0.5277], ["O", 0.9831, 0.882, 0.7814], ["Hf", 0.8457, 0.8533, 0.9145], ["O", 0.9818, 0.9511, 0.572], ["Hf", 0.5582, 0.847, 0.7876], ["O", 0.3925, 0.0325, 0.6671], ["O", 0.4964, 0.95, 0.7256], ["Hf", 0.5526, 0.3404, 0.8848], ["O", 0.9504, 0.8496, 0.8565], ["O", 0.108, 0.7229, 0.8214], ["O", 0.123, 0.6258, 0.4584], ["O", 0.0228, 0.5419, 0.6004], ["O", 0.3322, 0.846, 0.8857], ["O", 0.2487, 0.2746, 0.6886], ["O", 0.7539, 0.2606, 0.7584], ["O", 0.9446, 0.9505, 0.4823], ["O", 0.2821, 0.3702, 0.6021], ["O", 0.1301, 0.7361, 0.6041], ["O", 0.2378, 0.1712, 0.827], ["O", 0.3386, 0.0546, 0.8945], ["Hf", 0.9086, 0.4107, 0.9152], ["Hf", 0.8509, 0.8907, 0.5338], ["O", 0.6241, 0.2472, 0.8283], ["O", 0.332, 0.5653, 0.6389], ["Hf", 0.3233, 0.1954, 0.6253], ["O", 0.8947, 0.5864, 0.8708], ["O", 0.953, 0.696, 0.5554], ["B", 0.5081, 0.9997, 0.6836], ["O", 0.6314, 0.6179, 0.9909], ["O", 0.1262, 0.6265, 0.9898], ["O", 0.0272, 0.0541, 0.7253], ["O", 0.2626, 0.2911, 0.493], ["Hf", 0.2539, 0.6685, 0.7781], ["Hf", 0.3087, 0.9145, 0.7168], ["O", 0.1311, 0.9485, 0.8323], ["O", 0.4868, 0.7801, 0.5616], ["O", 0.5689, 0.7096, 0.7438], ["O", 0.6048, 0.7393, 0.6565], ["O", 0.7193, 0.7295, 0.9077], ["Hf", 0.5861, 0.1484, 0.7749], ["Hf", 0.8319, 0.962, 0.8183], ["B", 0.3293, 0.2614, 0.8227], ["Hf", 0.3926, 0.3417, 0.5349], ["B", 0.2198, 0.5174, 0.915], ["Hf", 0.4945, 0.6114, 0.6877], ["O", 0.802, 0.9619, 0.962], ["O", 0.7373, 0.7567, 0.8045], ["O", 0.6877, 0.2694, 0.6606], ["B", 0.3194, 0.948, 0.9155], ["O", 0.0063, 0.6954, 0.6747], ["O", 0.4808, 0.0248, 0.8089], ["O", 0.6905, 0.9937, 0.7758], ["O", 0.7588, 0.7683, 0.4958], ["O", 0.6163, 0.613, 0.458], ["B", 0.048, 0.8457, 0.8246], ["O", 0.1695, 0.5027, 0.7925], ["O", 0.8101, 0.7843, 0.7147], ["O", 0.2826, 0.7859, 0.4884], ["O", 0.9689, 0.276, 0.9512], ["O", 0.5196, 0.2941, 0.9452], ["B", 0.5665, 0.2442, 0.6741], ["Hf", 0.9921, 0.8575, 0.7122], ["Hf", 0.0782, 0.1993, 0.69], ["O", 0.911, 0.1326, 0.814], ["O", 0.5602, 0.5301, 0.6304], ["O", 0.9544, 0.4888, 0.4931], ["Hf", 0.7438, 0.8717, 0.6565], ["O", 0.3965, 0.5133, 0.5653], ["Hf", 0.3132, 0.987, 0.8337], ["O", 0.4789, 0.4211, 0.484], ["O", 0.2625, 0.9503, 0.5741], ["O", 0.3906, 0.3073, 0.8577], ["O", 0.6305, 0.1423, 0.4606], ["Hf", 0.0615, 0.5461, 0.8461], ["O", 0.6345, 0.1221, 0.9855], ["O", 0.9743, 0.7748, 0.9525], ["O", 0.4665, 0.7388, 0.9516], ["O", 0.1433, 0.1218, 0.6336], ["O", 0.6375, 0.5019, 0.716], ["O", 0.2454, 0.0221, 0.7625], ["O", 0.2826, 0.9342, 0.9574], ["O", 0.5336, 0.7388, 0.8431], ["Hf", 0.9718, 0.5162, 0.6679], ["O", 0.9152, 0.9374, 0.66], ["Hf", 0.2013, 0.6788, 0.6668], ["O", 0.5409, 0.207, 0.715], ["Hf", 0.7413, 0.6348, 0.7508], ["O", 0.5545, 0.5267, 0.8817], ["O", 0.9711, 0.38, 0.8427], ["Hf", 0.7082, 0.628, 0.8564], ["O", 0.6172, 0.0037, 0.6626], ["O", 0.7511, 0.042, 0.5416], ["O", 0.4862, 0.2776, 0.643], ["O", 0.362, 0.2974, 0.781], ["O", 0.7476, 0.8128, 0.5945], ["B", 0.0381, 0.6669, 0.5858], ["Hf", 0.6627, 0.3946, 0.6063], ["O", 0.803, 0.4738, 0.644], ["Hf", 0.8875, 0.5064, 0.5505], ["O", 0.8191, 0.3327, 0.5674], ["Hf", 0.087, 0.1042, 0.7873], ["O", 0.7123, 0.5496, 0.5634], ["O", 0.581, 0.3021, 0.5554], ["O", 0.7478, 0.5011, 0.8034], ["O", 0.1455, 0.5086, 0.6933], ["O", 0.3767, 0.1764, 0.5665], ["O", 0.0992, 0.4819, 0.9078], ["O", 0.1268, 0.1158, 0.9822], ["Hf", 0.1166, 0.9444, 0.6095], ["O", 0.7513, 0.9705, 0.8722], ["Hf", 0.2465, 0.3909, 0.7406], ["O", 0.7539, 0.352, 0.8835], ["Hf", 0.61, 0.6857, 0.5913], ["O", 0.8123, 0.4861, 0.9598], ["O", 0.118, 0.1186, 0.4595]]}, "definitions": "The barrier for holes is the channel's valence edge less the insulator's, and that for electrons is the insulator's conduction edge less the channel's. By our own rule, the glass's valence edge passes over one filled level for every 20 anions, which in oxides usually puts it 0.2 to 0.7 eV under the highest, and with nitrogen can put it further. Its conduction edge passes over up to as many empty levels that are spread over fewer than ten atoms.", "run_times": ["r²SCAN and HSE06 on the channel's crystal in our DFT code (8 atoms): 26 s on 16 vCPUs (Intel Xeon).", "melt, quench and vibrations of the glass with PET-MAD, 6 runs (116 atoms): 1,076 to 4,463 s each on 4 vCPUs (AMD EPYC, Intel Xeon).", "r²SCAN relaxation of the glass in our DFT code, 6 runs (116 atoms): 196 to 1,174 s each on 16 vCPUs (AMD EPYC, Intel Xeon).", "levels of the glass in our DFT code, once with HSE06 and twice with dielectric-dependent PBE0, 6 runs (116 atoms): 834 to 1,668 s each on 16 vCPUs (Intel Xeon).", "melt and quench of the insulator on the channel with PET-MAD, 10 runs (220 atoms): 601 to 1,314 s each on 16 vCPUs (AMD EPYC, Intel Xeon).", "r²SCAN relaxation of the stack in our DFT code, 10 runs (220 atoms): 128 to 435 s each on 16 vCPUs (AMD EPYC, Intel Xeon)."]}